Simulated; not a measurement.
{"formula": "Fe2Ir3", "space_group": "R-3m", "property": "relaxed structure and formation energy", "method": {"name": "r²SCAN", "program": "dft", "known_error": "On magnetic metals in our tests, it missed measured formation enthalpies by 0.08 eV per atom and volumes by 2% on average. Its competing phases and elements may have used one too. Put on one zero, their energies agreed within 0.13 meV per atom in nine of ten, but about one magnetic run in fifty ended in another state."}, "notes": ["A learned potential took the relaxation's first steps, and DFT finished it. No distortion of lower symmetry was looked for, except any that an order of spins or orbitals brings, so the crystal may be unstable against one.", "The values with spin–orbit coupling rest on a further run, with no atom moved and the spins started along c. All the others leave it out.", "The hull is built from a list of measured and predicted phases of these elements, in the same method. Most of those were relaxed by a learned potential and then loosely by DFT, which in a few left the potential's cell as it was.", "In our tests the cohesive energies of 22 transition metals missed by 0.4 eV per atom on average, and a compound carries its elements' errors in proportion.", "The states at the Fermi level are averaged over about 0.1 eV.", "A label such as Ir1 counts that element's sites, in the structure's order.", "The formation energy is relative to ferromagnetic bcc Fe and fcc Ir.", "Our list of phases has no other structure of this formula, so none was compared.", "r²SCAN puts the magnetic metals Cr, Fe and Co too low in energy beside many of their compounds, so one that has been made can seem unstable, most of all where that element is among its competing phases. In our tests, the formation energies of CoSb, Co₂P, Zr₂Co, HfCo₂, FeGe, FeSi and Cr₃Si lay about 0.1 to 0.2 eV per atom above measured ones, but those of Pt's alloys with Cr or Fe (CrPt₃, FePt, FePt₃ and Fe₃Pt) lay about as far below.", "r²SCAN can give a metal moments that are too large, or that the real one lacks, and can choose the wrong order."], "values": {"formation_energy_eV_per_atom": -0.078, "energy_above_hull_meV_per_atom": 88, "cohesive_energy_eV_per_atom": 6.22, "band_gap_eV": 0.0, "states_at_fermi_level_per_eV_per_atom": 0.88, "unenhanced_sommerfeld_coefficient_mJ_per_K2_per_mol_of_atoms": 2.08, "density_g_per_cm3": 16.92, "volume_Å3_per_atom": 13.51, "magnetic_order": "antiferromagnetic", "kind_of_order_is_decided_in_this_method": true, "net_moment_μB_per_formula_unit": 0.0, "formation_energy_with_spin_orbit_eV_per_atom": -0.085, "band_gap_with_spin_orbit_eV": 0.0, "states_at_fermi_level_with_spin_orbit_per_eV_per_atom": 0.84, "dimensions_of_bonding": 3, "is_polar": false, "nearest_neighbours_Å": {"Fe–Ir": 2.61}, "neighbours": {"Fe": "6 Ir (3 at 2.61 and 3 at 2.63 Å) and 6 Fe at 2.70 Å [cuboctahedron]", "Ir1": "6 Fe at 2.63 Å and 6 Ir at 2.70 Å [cuboctahedron]", "Ir2": "3 Fe at 2.61 Å and 9 Ir (6 at 2.70 and 3 at 2.78 Å) [cuboctahedron]"}, "lowest_mixture_of_other_formulas": [{"formula": "FeIr", "space_group": "Pm-3m", "share_of_atoms": 0.733, "formation_energy_eV_per_atom": -0.2, "structure_is_by_analogy": true}, {"formula": "FeIr7", "space_group": "Fm-3m", "share_of_atoms": 0.267, "formation_energy_eV_per_atom": -0.071, "structure_is_from": "Alexandria"}], "energy_above_that_mixture_meV_per_atom": 88}, "structure": {"cell": {"a": 2.697, "c": 32.188}, "sites": [["Fe", "6c", 0, 0, 0.3991], ["Ir", "3a", 0, 0, 0], ["Ir", "6c", 0, 0, 0.2025]], "relaxed_in": "r²SCAN", "before_relaxation": {"source": "a calculated one from the Alexandria database", "space_group": "R-3m", "cell": {"a": 2.71, "c": 32.15}, "sites": [["Fe", "6c", 0, 0, 0.3997], ["Ir", "3a", 0, 0, 0], ["Ir", "6c", 0, 0, 0.2025]]}}, "run_times": {"relaxation_and_ground_state": ["The learned potential PET-OMat, first guess at the structure, which DFT may not use (5 atoms): 8 s on 4 vCPUs (Intel Xeon).", "r²SCAN single point, 16 runs: from 5 s (5 atoms, 675 k-points, light settings) to 94 s (20 atoms, 256 k-points, spin-polarised, light settings) on 4 vCPUs, summing to 7.5 min.", "r²SCAN relaxation, 4 runs (spin-polarised): from 7 s (5 atoms, 675 k-points, 5 steps) to 51 s (5 atoms, 1,568 k-points, 4 steps) on 4 vCPUs, summing to 2.0 min.", "r²SCAN single point (5 atoms, 675 k-points, spin-polarised, light settings): 22 s on 4 vCPUs (Intel Xeon Platinum 8488C).", "r²SCAN single point with band energies (5 atoms, 1,568 k-points, bands at 315 k-points, spin-polarised): 2.6 min on 4 vCPUs (Intel Xeon Platinum 8375C).", "r²SCAN single point with density of states (5 atoms, 289 k-points, 2,312-point k-mesh for the density of states, spin-polarised): 25 s on 4 vCPUs (Intel Xeon Platinum 8488C).", "r²SCAN+SOC single point with density of states (5 atoms, 289 k-points, 2,312-point k-mesh for the density of states): 41 s on 16 vCPUs (AMD EPYC).", "Together these used 63 vCPU-minutes."]}}